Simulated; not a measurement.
{"formula": "C16H19BrN2O", "space_group": "P-1", "property": "Bader charges", "method": {"name": "r²SCAN+rVV10, with Bader's analysis of the density", "program": "our DFT code", "known_error": "In our tests on over 100 crystals, our DFT code's and VASP's mean charges of an element differed by 0.01 e in the median, and by about 0.3 e at most, in perchlorates, where our DFT code's match a calculation with all the electrons."}, "notes": ["Sites are numbered by element in the order of the structure's list, and are given only where an element's atoms differ by 0.05 e or more.", "A Bader charge is not an oxidation state: in a salt it's usually smaller, and in an alloy it also counts how the atoms share the space.", "Our own script averages the atoms' charges, and gives any maximum of the density on a bond between two like atoms of a non-metal or metalloid to those atoms.", "The remaining notes are on the crystal's structure and ground state.", "In a crystal of molecules, the gap in r²SCAN+rVV10 was typically 35 to 45% narrower than by G₀W₀ in our tests."], "values": {"mean_charges_e": {"C": 0.2, "H": 0.03, "O": -1.23, "N": -1.29, "Br": -0.02}, "charges_of_unlike_sites_e": {"C1": 0.02, "C2": 0.36, "C3": 0.01, "C4": 0.01, "C5": 0.02, "C6": 0.35, "C7": 0.33, "C8": 0.35, "C9": 0.38, "C10": -0.02, "C11": 0.02, "C12": -0.02, "C13": -0.04, "C14": 1.54, "C15": -0.05, "C16": -0.05, "H1": -0.01, "H2": 0.03, "H3": 0.01, "H4": 0.0, "H5": 0.05, "H6": -0.02, "H7": 0.06, "H8": 0.0, "H9": 0.06, "H10": -0.01, "H11": 0.06, "H12": 0.0, "H13": 0.05, "H14": 0.06, "H15": 0.01, "H16": 0.04, "H17": 0.09, "H18": 0.07, "H19": 0.04}, "mean_basin_volumes_Å3": {"C": 8.9, "H": 6.4, "O": 17.3, "N": 10.6, "Br": 34.5}}, "structure": {"cell": {"a": 6.758, "b": 10.378, "c": 10.643, "alpha": 108.13, "beta": 98.04, "gamma": 100.89}, "sites": [["C", "2i", 0.034, 0.0622, 0.3363], ["C", "2i", 0.0573, 0.647, 0.6614], ["C", "2i", 0.1774, 0.9037, 0.6792], ["C", "2i", 0.1861, 0.7941, 0.7472], ["C", "2i", 0.1889, 0.1543, 0.4675], ["C", "2i", 0.1843, 0.3085, 0.5101], ["C", "2i", 0.2265, 0.3713, 0.8543], ["C", "2i", 0.2606, 0.3409, 0.0826], ["C", "2i", 0.2693, 0.5552, 0.0814], ["C", "2i", 0.2741, 0.675, 0.0477], ["C", "2i", 0.2819, 0.4207, 0.2158], ["C", "2i", 0.2895, 0.5596, 0.2174], ["C", "2i", 0.3047, 0.8007, 0.1532], ["C", "2i", 0.3147, 0.375, 0.3348], ["C", "2i", 0.322, 0.6879, 0.322], ["C", "2i", 0.3305, 0.8073, 0.2886], ["H", "2i", 0.0162, 0.9528, 0.3278], ["H", "2i", 0.053, 0.5782, 0.7209], ["H", "2i", 0.0564, 0.3255, 0.5604], ["H", "2i", 0.1, 0.0714, 0.2503], ["H", "2i", 0.1293, 0.6035, 0.5774], ["H", "2i", 0.1328, 0.8287, 0.8423], ["H", "2i", 0.0632, 0.3386, 0.8055], ["H", "2i", 0.1591, 0.1179, 0.5507], ["H", "2i", 0.3044, 0.4562, 0.8252], ["H", "2i", 0.2207, 0.8691, 0.5806], ["H", "2i", 0.2578, 0.6715, 0.9439], ["H", "2i", 0.2951, 0.999, 0.7408], ["H", "2i", 0.3105, 0.8962, 0.1306], ["H", "2i", 0.327, 0.3747, 0.5805], ["H", "2i", 0.344, 0.1453, 0.4552], ["H", "2i", 0.3449, 0.7864, 0.772], ["H", "2i", 0.3457, 0.6924, 0.4265], ["H", "2i", 0.2976, 0.2841, 0.8213], ["H", "2i", 0.3581, 0.9081, 0.3681], ["O", "2i", 0.4843, 0.3578, 0.3763], ["N", "2i", 0.1547, 0.3572, 0.3957], ["N", "2i", 0.2539, 0.4198, 0.0001], ["Br", "2i", 0.2339, 0.1486, 0.0119]], "relaxed_in": "r²SCAN+rVV10", "starting_structure": "a measured one from the Crystallography Open Database"}, "ground_state": {"method": "r²SCAN+rVV10", "program": "our DFT code", "energy_above_hull_meV_per_atom": 181, "magnetic_order": "none"}, "notes_on_the_results": {"notes": ["The remaining notes are on the crystal's structure and ground state.", "Its volume ends 8% smaller than in the measured structure from which it began. The calculation leaves out thermal and zero-point expansion."]}, "run_times": {"this_property": ["Our DFT code, r²SCAN+rVV10 single point with Bader charges (78 atoms, 60 k-points): 25 s on 16 vCPUs (AMD EPYC)."]}}